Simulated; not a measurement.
{"step": "Ru(PhEt)* → Ru* + PhEt*", "abbreviations": {"PhEt": "ethylbenzene, C8H10"}, "face": "Ru(10-15)", "about": "Part of a network of reactions for the thermal atomic layer deposition of Ru on itself. The slab was cut from the crystal at rev-vdW-DF2's lattice (a = 2.711, c = 4.276 Å), and is 7.2 Å thick, with its lowest 50% of atoms held. It has narrow (0001) terraces, between steps of both close-packed sorts. In rev-vdW-DF2's tests of this slab with Cl, CO and an adatom, a finer k-mesh than the energies' moved an energy of adsorption by up to 0.01 eV (0.6%), a wider cell (where the site was the same) by 0.01 eV (0.6%), and more held layers by 0.13 eV (7.0%), where the percentages are of those energies' mean size.", "method": "Plane-wave PAW DFT in our DFT code. rev-vdW-DF2 made the structures and vibrations, from starts that learned potentials proposed, and r²SCAN+rVV10, optB88-vdW and RPBE are single points on those structures. optB88-vdW is close kin to rev-vdW-DF2, so their agreement shows little, and RPBE has no dispersion, so it binds large fragments too weakly. A star marks what is adsorbed. Each fragment is alone in its cell on a clean face, where a film that grows is crowded and rough. Energies are electronic, with no zero-point energy unless they say so. The slab is Ru80, with its lowest 40 atoms held, in a cell of 1.35 nm² by 25 Å, with a dipole correction. Its k-mesh is 2×2 shifted for structures and 3×3 for energies, which are extrapolated from a Gaussian smearing of 0.2 eV. Each energy had a search for lower electronic states. rev-vdW-DF2's also tested for a magnet, and the other methods have spin only where it found one. Wavenumbers are with the slab held still, so by the reduced mass the stretch of a bond to one of its atoms is too low, by up to about half where that atom is much the lighter. Reactants and products are each at their lowest found, and apart, from runs that aren't among those timed here. Atoms count as bonded within 1.22 times the sum of their covalent radii plus 0.1 Å, and hollows of different stacking aren't told apart.", "search": "The learned potential PET-MAD began 64 scans, and refined the lowest, which it also tried at 24 other places. Another learned potential climbed from 32 copies of the lowest tops. DFT tried 4 of the lowest paths, and a lower one may exist. Moves between sites and conformers are taken to be faster than the step. One calculator jumped between all these structures, which is the likely cause of any warning on its trajectory's energy.", "known_errors": ["Against 15 barriers of small molecules on Ru, Rh, Ir and NiAl, derived from measurements (three are those of functionals that match molecular beams, one of them RPBE), the mean absolute error was 0.41 eV (46% of the mean size) in rev-vdW-DF2, 0.50 (55%) in r²SCAN+rVV10, 0.35 (39%) in optB88-vdW and 0.16 (18%) in RPBE. On average rev-vdW-DF2 put the 7 from the gas 0.56 eV (77%) too low, the 5 splittings on the surface 0.29 eV (31%) too low and the 3 recombinations 0.28 eV (22%) too high. In rev-vdW-DF2, 29 differences between them of over 0.2 eV (0.87 on average) were 58% off, and 86% had the right sign. So rev-vdW-DF2 missed our pass mark (0.2 eV and 25%, with differences under 50% off and 85% right in sign). RPBE met it. Trends between faces are barely tested. No measured case had a halogen, a precursor or a large ligand, or was on Mo or a silicide.", "In all 26 whole reactions that were checked against tabulated enthalpies (of metal halides, carbonyls and RuO₄), all four methods put the way from the gaseous precursor to the film too far uphill, by a mean 1.6 to 1.9 eV a molecule (47% to 57% of the mean size). Their spread doesn't show this error, and how it's shared among the steps is unknown.", "A random 162 steps were searched again on PET-MAD alone, about three times as hard and from another seed. In rev-vdW-DF2 its top was over 0.1 eV lower (about 14% of a typical barrier) in 24, and that much higher in 11. Only 10 of the lower ones were converged saddles that lead to the products, and those were at most 0.5 eV lower.", "As a test of the program alone, VASP made r²SCAN+rVV10 single points on the same structures for 1099 steps of smaller fragments without spin. Its barriers differed from our DFT code's by a mean 0.004 eV (0.6% of their mean size), and by at most 0.03."], "outcome": "The top is a saddle that was converged on DFT's forces, with a negative curvature along its mode. DFT relaxations from its two sides gave the structures before and after it. Those could stop at 0.05 eV/Å, so either may be a shelf and no true minimum.", "top_above_the_reactants_eV": {"r²SCAN+rVV10": 1.07, "RPBE": 1.06}, "reaction_energy_eV": {"rev-vdW-DF2": 0.24, "r²SCAN+rVV10": 0.27, "optB88-vdW": 0.21, "RPBE": 0.17, "range": "0.10 eV, 45% of their mean size (0.06 eV without RPBE)", "signs": "agree"}, "rates": {"about": "By transition-state theory, at kT/h over the highest in free energy of the top and the two sides, with no tunnelling, diffusion or count of equivalent paths. Where two fragments meet, a constant is per site, and is to be multiplied by both coverages. The adsorbate's atoms vibrate harmonically on a rigid slab, with imaginary modes and those under 50 cm⁻¹ raised to that, which understates the entropy of what is loosely bound.", "°C": [200, 300, 400], "forward": {"rev-vdW-DF2_zero_point_change_to_the_top_eV": -0.05, "rev-vdW-DF2_prefactor_over_the_top_at_300_°C_per_s": "3.7e+12", "log10_rate_constant_per_s": {"rev-vdW-DF2": [3.4, 5.0, 6.2], "r²SCAN+rVV10": [1.7, 3.6, 5.0], "optB88-vdW": [3.4, 5.0, 6.2], "RPBE": [1.8, 3.7, 5.1], "range": [1.7, 1.4, 1.2], "range_without_RPBE": [1.7, 1.4, 1.2]}}, "backward": {"rev-vdW-DF2_zero_point_change_to_the_top_eV": -0.06, "rev-vdW-DF2_prefactor_over_the_top_at_300_°C_per_s": "1.4e+12", "log10_rate_constant_per_s": {"rev-vdW-DF2": [5.6, 6.7, 7.6], "r²SCAN+rVV10": [4.2, 5.6, 6.6], "optB88-vdW": [5.3, 6.5, 7.4], "RPBE": [3.3, 4.9, 6.0], "range": [2.3, 1.8, 1.6], "range_without_RPBE": [1.4, 1.1, 1.0]}}}, "in_rev-vdW-DF2": {"apart": {"Ru(PhEt)*": "Ru to 5 Ru; C to 1 Ru (×4)", "Ru*": "Ru to 5 Ru", "PhEt*": "C to 1 Ru (×4)"}, "along_the_path": {"before": {"eV_against_the_top_on_the_structures_mesh": -0.81, "parting_Ru1–C16_Å": 2.12, "bonded": "Ru to 5 Ru; C to 1 Ru (×5)"}, "top": {"eV_against_the_top_on_the_structures_mesh": 0.0, "parting_Ru1–C16_Å": 3.13, "bonded": "Ru to 5 Ru; C to 1 Ru (×5); C to 2 Ru"}, "after": {"eV_against_the_top_on_the_structures_mesh": -0.02, "parting_Ru1–C16_Å": 3.21, "bonded": "Ru to 5 Ru; C to 1 Ru (×5); C to 2 Ru"}}, "at_the_top": {"bonds_to_the_slab_Å": {"Ru1–Ru(s)": [2.46, 2.48, 2.49, 2.64, 2.66], "C9–Ru(s)": [2.22], "C10–Ru(s)": [2.37], "C12–Ru(s)": [2.26], "C14–Ru(s)": [2.38, 2.53], "C16–Ru(s)": [2.15], "C18–Ru(s)": [2.27]}, "own_bonds_Å": {"C2–C6": 1.53, "C6–C9": 1.52, "C9–C10": 1.46, "C10–C12": 1.42, "C12–C14": 1.46, "C14–C16": 1.45, "C9–C18": 1.48, "C16–C18": 1.44}, "bader_charge_e": -0.52, "bader_charges_e": {"Ru1": -0.03, "C2": 0.02, "C6": 0.05, "C9": -0.08, "C10": -0.11, "C12": -0.1, "C14": -0.14, "C16": -0.12, "C18": -0.15}, "work_function_eV": {"clean": 4.87, "with_it": 4.16}, "d_band_centre_of_the_bonded_atoms_when_clean_eV": -1.47, "largest_move_of_a_slab_atom_Å": 0.19, "wavenumbers_cm-1": "19i 58 94 111 126 130 145 189 202 206 264 299 329 351 450 458 512 550 614 690 727 753 774 791 846 872 887 924 939 963 1022 1031 1084 1099 1106 1192 1242 1269 1298 1326 1343 1353 1359 1377 1405 1440 1445 2744 2843 2922 2929 2935 2972 3000 3008 3033 3063", "structure_Å": "Ru1 0.00 0.00 0.52; C2 5.93 -2.43 3.56; H3 6.68 -3.08 4.04; H4 6.22 -1.38 3.74; H5 4.96 -2.60 4.05; C6 5.85 -2.72 2.06; H7 6.86 -2.59 1.60; H8 5.60 -3.78 1.88; C9 4.85 -1.83 1.34; C10 5.23 -0.42 1.22; H11 6.31 -0.21 1.30; C12 4.34 0.66 1.44; H13 4.76 1.64 1.69; C14 2.95 0.40 1.81; H15 2.42 1.17 2.39; C16 2.55 -0.98 2.04; H17 1.68 -1.19 2.67; C18 3.43 -2.05 1.66; H19 3.17 -3.06 2.05; Ru(s) 0.22 -1.43 -1.50; Ru(s) -0.07 1.43 -1.49; Ru(s) -2.16 -0.25 -0.67; Ru(s) 2.30 -1.14 -0.09; Ru(s) 2.07 1.56 -0.07; Ru(s) 4.73 -2.22 -0.84; Ru(s) 4.44 0.49 -0.82"}}, "notes_on_the_results": {"doubts": ["Ru(PhEt)* has a ring that lies on the slab, and holds its Ru by only one carbon, so it's well on the way to splitting."]}, "run_times": ["a search for a fragment's poses with the learned potential PET-MAD (99 atoms): 751 s on 16 vCPUs (AMD EPYC).", "a search for a step's saddles with the learned potential PET-MAD (99 atoms): 4,863 s on 16 vCPUs (AMD EPYC).", "rev-vdW-DF2 search for a saddle and its ends in our DFT code, with the learned potential PET-MAD choosing the steps, 3 runs (99 atoms): 1,844 to 6,206 s each on 16 vCPUs (AMD EPYC, Intel Xeon).", "rev-vdW-DF2 relaxation of a slab in our DFT code (80 atoms): 45 s on 16 vCPUs (AMD EPYC).", "rev-vdW-DF2 single point on a slab in our DFT code, with a search for lower electronic states, 3 runs (80 to 99 atoms): 31 to 677 s each on 16 vCPUs (AMD EPYC, Intel Xeon).", "r²SCAN+rVV10 single point on a slab in our DFT code, with a search for lower electronic states, 2 runs (80 to 99 atoms): 170 to 303 s each on 16 vCPUs (AMD EPYC).", "optB88-vdW single point on a slab in our DFT code, with a search for lower electronic states, 2 runs (80 to 99 atoms): 45 to 68 s each on 16 vCPUs (AMD EPYC).", "RPBE single point on a slab in our DFT code, with a search for lower electronic states, 2 runs (80 to 99 atoms): 39 to 76 s each on 16 vCPUs (AMD EPYC, Intel Xeon).", "searches for saddles and their ends with a learned potential, and not DFT (99 atoms): 44 s on one shared H100.", "rev-vdW-DF2 force constants of an adsorbate by finite differences in our DFT code, 4 runs (99 atoms): 644 to 1,533 s each on 16 vCPUs (AMD EPYC, Intel Xeon)."]}